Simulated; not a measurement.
{"formula": "ZnV2O4", "space_group": "Cm", "property": "infrared spectrum", "method": {"name": "r²SCAN+U (U = 1 eV on V), from the harmonic vibrations at Γ and the Born charges, with those charges from Berry phases, and with the electronic permittivity in HSE06", "program": "dft", "known_error": "In our tests of r²SCAN on 200 measured infrared and Raman lines of 41 crystals, half of the frequencies were within 1.6% and nine in ten within 7%, soft ones worst, but no intensity was compared with a measurement; none of those tests was on a magnet."}, "notes": ["In our tests HSE06's electronic permittivity was 5% below the measured one in MnO, and 7 to 25% below PBEsol+U's in four oxides.", "By symmetry, the optical modes are 23A′ + 16A″, seen in both Raman and infrared spectra.", "Only a few kinds of bond are examined in naming a mode's motion, so it may also stretch others.", "The lines are at their harmonic, transverse frequencies, and a negative one is imaginary. Stability away from Γ wasn't calculated. Intensities are areas, averaged over directions and for a mole of the formula as it's written. A relative one has the largest as 100. Brackets give the direction of the field that is absorbed. Only the main shares of the kinetic energy are given.", "The remaining notes are on the crystal's structure and ground state.", "In our tests on oxides, the gap in r²SCAN with a U missed measured ones by 0.5 eV on average, and was about as often too wide as too narrow.", "r²SCAN+U can choose the wrong magnetic order, or give one to a crystal that really has none.", "With a U, an order of the d orbitals can distort a crystal far more than it really does."], "structure": {"cell": {"a": 10.318, "b": 5.943, "c": 5.945, "beta": 124.68}, "sites": [["Zn", "2a", 0, 0, 0], ["Zn", "2a", 0.3756, 0, 0.1257], ["V", "2a", 0.376, 0, 0.6326], ["V", "2a", 0.7542, 0, 0.26], ["V", "4b", 0.1278, 0.2474, 0.6302], ["O", "2a", 0.13, 0, 0.8544], ["O", "2a", 0.1337, 0, 0.4024], ["O", "2a", 0.6232, 0, 0.8663], ["O", "2a", 0.6251, 0, 0.3994], ["O", "4b", 0.3646, 0.2336, 0.8563], ["O", "4b", 0.3857, 0.2376, 0.3961]], "relaxed_in": "r²SCAN+U (U = 1 eV on V)", "starting_structure": "a calculated one from the Materials Project"}, "values": {"infrared_active_lines": 39, "strongest_line_cm-1": 439, "its_intensity_km_per_mol": 772, "total_intensity_km_per_mol": 5895, "highest_polar_longitudinal_frequency_cm-1": 731, "lines": [{"frequency_cm-1": -37, "symmetry": "A″ (∥ b)", "relative_intensity": 3, "raman_active": true, "kinetic_energy": "O 93%"}, {"frequency_cm-1": 128, "symmetry": "A′ (⊥ b)", "relative_intensity": 1, "raman_active": true, "kinetic_energy": "Zn 70%, V 24%"}, {"frequency_cm-1": 128, "symmetry": "A″ (∥ b)", "relative_intensity": 0, "raman_active": true, "kinetic_energy": "Zn 66%, V 26%"}, {"frequency_cm-1": 156, "symmetry": "A′ (⊥ b)", "relative_intensity": 3, "raman_active": true, "kinetic_energy": "Zn 76%"}, {"frequency_cm-1": 170, "symmetry": "A″ (∥ b)", "relative_intensity": 8, "raman_active": true, "kinetic_energy": "Zn 43%, V 37%, O 19%"}, {"frequency_cm-1": 171, "symmetry": "A′ (⊥ b)", "relative_intensity": 5, "raman_active": true, "kinetic_energy": "Zn 61%, V 24%"}, {"frequency_cm-1": 190, "symmetry": "A″ (∥ b)", "relative_intensity": 0, "raman_active": true, "kinetic_energy": "V 84%"}, {"frequency_cm-1": 203, "symmetry": "A′ (⊥ b)", "relative_intensity": 2, "raman_active": true, "kinetic_energy": "V 64%, O 21%, Zn 16%"}, {"frequency_cm-1": 203, "symmetry": "A″ (∥ b)", "relative_intensity": 0, "raman_active": true, "kinetic_energy": "V 55%, O 24%, Zn 22%"}, {"frequency_cm-1": 210, "symmetry": "A′ (⊥ b)", "relative_intensity": 0, "raman_active": true, "kinetic_energy": "V 49%, Zn 40%"}, {"frequency_cm-1": 238, "symmetry": "A″ (∥ b)", "relative_intensity": 0, "raman_active": true, "kinetic_energy": "V 82%"}, {"frequency_cm-1": 251, "symmetry": "A′ (⊥ b)", "relative_intensity": 0, "raman_active": true, "kinetic_energy": "V 84%"}, {"frequency_cm-1": 296, "symmetry": "A′ (⊥ b)", "relative_intensity": 1, "raman_active": true, "kinetic_energy": "O 90%", "motion": "stretches Zn–O"}, {"frequency_cm-1": 302, "symmetry": "A′ (⊥ b)", "relative_intensity": 66, "raman_active": true, "kinetic_energy": "O 41%, Zn 38%, V 21%", "motion": "stretches Zn–O"}, {"frequency_cm-1": 306, "symmetry": "A″ (∥ b)", "relative_intensity": 0, "raman_active": true, "kinetic_energy": "O 89%"}, {"frequency_cm-1": 329, "symmetry": "A′ (⊥ b)", "relative_intensity": 15, "raman_active": true, "kinetic_energy": "O 55%, V 36%"}, {"frequency_cm-1": 335, "symmetry": "A″ (∥ b)", "relative_intensity": 15, "raman_active": true, "kinetic_energy": "O 45%, V 42%"}, {"frequency_cm-1": 365, "symmetry": "A′ (⊥ b)", "relative_intensity": 4, "raman_active": true, "kinetic_energy": "O 75%, V 22%"}, {"frequency_cm-1": 372, "symmetry": "A′ (⊥ b)", "relative_intensity": 7, "raman_active": true, "kinetic_energy": "O 50%, V 46%"}, {"frequency_cm-1": 372, "symmetry": "A″ (∥ b)", "relative_intensity": 3, "raman_active": true, "kinetic_energy": "O 99%", "motion": "stretches V–O"}, {"frequency_cm-1": 384, "symmetry": "A′ (⊥ b)", "relative_intensity": 26, "raman_active": true, "kinetic_energy": "V 47%, O 46%"}, {"frequency_cm-1": 385, "symmetry": "A″ (∥ b)", "relative_intensity": 22, "raman_active": true, "kinetic_energy": "O 64%, V 32%"}, {"frequency_cm-1": 402, "symmetry": "A″ (∥ b)", "relative_intensity": 54, "raman_active": true, "kinetic_energy": "O 75%, V 24%", "motion": "stretches V–O"}, {"frequency_cm-1": 415, "symmetry": "A′ (⊥ b)", "relative_intensity": 48, "raman_active": true, "kinetic_energy": "V 61%, O 36%"}, {"frequency_cm-1": 426, "symmetry": "A″ (∥ b)", "relative_intensity": 79, "raman_active": true, "kinetic_energy": "O 76%, V 24%", "motion": "stretches V–O"}, {"frequency_cm-1": 439, "symmetry": "A′ (⊥ b)", "relative_intensity": 100, "raman_active": true, "kinetic_energy": "O 66%, V 33%", "motion": "stretches V–O"}, {"frequency_cm-1": 462, "symmetry": "A″ (∥ b)", "relative_intensity": 19, "raman_active": true, "kinetic_energy": "O 94%", "motion": "stretches V–O"}, {"frequency_cm-1": 464, "symmetry": "A′ (⊥ b)", "relative_intensity": 2, "raman_active": true, "kinetic_energy": "O 95%", "motion": "stretches V–O"}, {"frequency_cm-1": 468, "symmetry": "A′ (⊥ b)", "relative_intensity": 3, "raman_active": true, "kinetic_energy": "O 85%, V 15%", "motion": "stretches V–O"}, {"frequency_cm-1": 489, "symmetry": "A″ (∥ b)", "relative_intensity": 6, "raman_active": true, "kinetic_energy": "O 85%, V 15%", "motion": "stretches V–O"}, {"frequency_cm-1": 491, "symmetry": "A′ (⊥ b)", "relative_intensity": 19, "raman_active": true, "kinetic_energy": "O 83%, V 17%", "motion": "stretches V–O"}, {"frequency_cm-1": 544, "symmetry": "A″ (∥ b)", "relative_intensity": 76, "raman_active": true, "kinetic_energy": "O 87%", "motion": "stretches V–O"}, {"frequency_cm-1": 551, "symmetry": "A′ (⊥ b)", "relative_intensity": 60, "raman_active": true, "kinetic_energy": "O 90%", "motion": "stretches V–O"}, {"frequency_cm-1": 564, "symmetry": "A′ (⊥ b)", "relative_intensity": 60, "raman_active": true, "kinetic_energy": "O 86%", "motion": "stretches V–O"}, {"frequency_cm-1": 567, "symmetry": "A′ (⊥ b)", "relative_intensity": 47, "raman_active": true, "kinetic_energy": "O 86%", "motion": "stretches V–O and Zn–O"}, {"frequency_cm-1": 584, "symmetry": "A″ (∥ b)", "relative_intensity": 0, "raman_active": true, "kinetic_energy": "O 93%", "motion": "stretches V–O and Zn–O"}, {"frequency_cm-1": 605, "symmetry": "A′ (⊥ b)", "relative_intensity": 0, "raman_active": true, "kinetic_energy": "O 94%", "motion": "stretches V–O"}, {"frequency_cm-1": 645, "symmetry": "A′ (⊥ b)", "relative_intensity": 5, "raman_active": true, "kinetic_energy": "O 95%", "motion": "stretches V–O"}, {"frequency_cm-1": 682, "symmetry": "A′ (⊥ b)", "relative_intensity": 2, "raman_active": true, "kinetic_energy": "O 99%", "motion": "stretches V–O"}]}, "ground_state": {"method": "r²SCAN+U", "program": "dft", "energy_above_hull_meV_per_atom": 73, "magnetic_order": "antiferromagnetic"}, "notes_on_the_results": {"notes": ["The Born charges, as means over directions and each element's atoms, are 2.32 for Zn, 3.51 for V and −2.34 for O. A line's dipole needn't follow from the mean Born charges, since their principal values run from 2.47 to 4.19 for V and from −3.51 to −1.77 for O.", "The remaining notes are on the crystal's structure and ground state.", "The crystal's structure is within 0.1 Å of space group R3m.", "The crystal's relaxation began in space group R3m with 14 atoms in the primitive cell, and didn't keep that symmetry.", "The crystal lies 73 meV per atom above another structure of this formula, one from the Materials Project in space group I4_1/a."]}, "run_times": {"this_property": ["r²SCAN+U finite-difference Γ-point phonons with their ground state (28 atoms, 81 k-points, spin-polarised): 51 min on 16 vCPUs (Intel Xeon).", "r²SCAN+U single point with Berry-phase polarisation, 51 runs (28 atoms, 7×7×7 k-mesh, spin-polarised): 68 s to 11 min each on 16 vCPUs, summing to 4.9 h.", "HSE06 single point (28 atoms, 30 k-points, spin-polarised): 14 min on 16 vCPUs (Intel Xeon).", "HSE06 DFPT permittivity and Born charges with their ground state (28 atoms, 30 k-points, further k-points of its own for the field's response, spin-polarised): 12 min on 32 vCPUs (Intel Xeon).", "r²SCAN+U finite-difference Γ-point phonons with their ground state, unfinished (28 atoms, 288 k-points, spin-polarised): 10 h on 16 vCPUs (Intel Xeon).", "Together these used 262 vCPU-hours."]}}